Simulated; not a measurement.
{"formula": "BaIr2Ga3", "space_group": "Cmcm", "property": "relaxed structure and formation energy", "method": {"name": "r²SCAN", "program": "our DFT code", "known_error": "On alloys and other crystals with few anions or none in our tests, it missed measured formation enthalpies by 0.05 eV per atom and volumes by 1.5% on average. Its competing phases and elements may have used any of our builds. Put on one zero, their energies agreed within 0.13 meV per atom in nine of ten, but about one magnetic run in fifty ended in another state."}, "notes": ["A learned potential took the relaxation's first steps, and DFT finished it. No distortion of lower symmetry was looked for, except any that an order of spins or orbitals brings, so the crystal may be unstable against one.", "The values with spin–orbit coupling rest on a further run, with no atom moved. All the others leave it out. In our tests on six compounds, our DFT code and VASP differed by 0.01 eV per atom on average in the coupling's effect on the formation energy.", "The hull is built from a list of measured and predicted phases of these elements, in the same method. Most of those were relaxed by a learned potential and then loosely by DFT, which in a few left the potential's cell as it was.", "In our tests the cohesive energies of 22 transition metals missed by 0.4 eV per atom on average, and a compound carries its elements' errors in proportion.", "The states at the Fermi level are averaged over about 0.1 eV.", "A label such as Ga1 counts that element's sites, in the structure's order.", "The formation energy is relative to bcc Ba, fcc Ir and α-Ga.", "Our list of phases has no other structure of this formula, so none was compared."], "structure": {"cell": {"a": 10.651, "b": 7.756, "c": 5.681}, "sites": [["Ba", "4c", 0, 0.1518, 0.25], ["Ir", "8e", 0.3081, 0, 0], ["Ga", "4c", 0, 0.5771, 0.25], ["Ga", "8g", 0.1992, 0.7803, 0.25]], "relaxed_in": "r²SCAN", "before_relaxation": {"source": "a calculated one from the Open Quantum Materials Database", "space_group": "Cmcm", "cell": {"a": 10.688, "b": 7.875, "c": 5.71}, "sites": [["Ba", "4c", 0, 0.1537, 0.25], ["Ir", "8e", 0.3069, 0, 0], ["Ga", "4c", 0, 0.5724, 0.25], ["Ga", "8g", 0.1987, 0.7801, 0.25]]}}, "values": {"formation_energy_eV_per_atom": -0.632, "energy_above_hull_meV_per_atom": 0, "cohesive_energy_eV_per_atom": 4.77, "band_gap_eV": 0.0, "states_at_fermi_level_per_eV_per_atom": 0.39, "unenhanced_sommerfeld_coefficient_mJ_per_K2_per_mol_of_atoms": 0.91, "density_g_per_cm3": 10.35, "volume_Å3_per_atom": 19.55, "magnetic_order": "none", "formation_energy_with_spin_orbit_eV_per_atom": -0.615, "band_gap_with_spin_orbit_eV": 0.0, "states_at_fermi_level_with_spin_orbit_per_eV_per_atom": 0.42, "dimensions_of_bonding": 3, "is_polar": false, "nearest_neighbours_Å": {"Ir–Ga": 2.5, "Ba–Ga": 3.3}, "neighbours": {"Ba": "11 Ga at 3.30 to 3.58 Å, 8 Ir (4 at 3.67 and 4 at 3.77 Å) and 2 Ba at 3.69 Å", "Ir": "6 Ga (2 at 2.50, 2 at 2.56 and 2 at 2.60 Å), 2 Ir at 2.84 Å and 4 Ba (2 at 3.67 and 2 at 3.77 Å)", "Ga1": "4 Ir at 2.56 Å, 4 Ga (2 at 2.64 and 2 at 3.08 Å) and 3 Ba (1 at 3.30 and 2 at 3.53 Å)", "Ga2": "4 Ir (2 at 2.50 and 2 at 2.60 Å), 3 Ga (1 at 2.64 and 2 at 3.08 Å) and 4 Ba (1 at 3.36 and 3 at 3.58 Å)"}, "lowest_mixture_of_other_formulas": [{"formula": "BaIr2Ga2", "space_group": "Fddd", "share_of_atoms": 0.556, "formation_energy_eV_per_atom": -0.648, "structure_is_from": "OQMD"}, {"formula": "BaIr2Ga5", "space_group": "Immm", "share_of_atoms": 0.444, "formation_energy_eV_per_atom": -0.561, "structure_is_from": "Alexandria"}], "energy_above_that_mixture_meV_per_atom": -22}, "notes_on_the_results": {"notes": ["The relaxed crystal is itself among the listed phases, one from OQMD.", "No lower state came from starting with parallel or opposed spins."]}, "run_times": {"relaxation_and_ground_state": ["The learned potential PET-MAD, first guess at the structure, which DFT may not use (12 atoms): 18 s on 4 vCPUs (AMD EPYC).", "Our DFT code, r²SCAN single point, 8 runs (12 atoms): from 10 s (150 k-points, light settings) to 32 s (144 k-points, spin-polarised, light settings) on 4 vCPUs (AMD EPYC), summing to 2.8 min.", "Our DFT code, r²SCAN single point, 4 runs: from 9 s (12 atoms, 420 k-points) to 23 s (24 atoms, 75 k-points, spin-polarised, light settings) on 16 vCPUs (AMD EPYC), summing to 56 s.", "Our DFT code, r²SCAN relaxation (12 atoms, 180 k-points, 5 steps): 15 s on 16 vCPUs (AMD EPYC).", "Our DFT code, r²SCAN single point with band energies (12 atoms, 192 k-points, bands at 171 k-points): 17 s on 16 vCPUs (AMD EPYC).", "Our DFT code, r²SCAN single point with density of states (12 atoms, 105 k-points, 840-point k-mesh for the density of states): 19 s on 16 vCPUs (AMD EPYC).", "Our DFT code, r²SCAN+SOC single point with density of states (12 atoms, 105 k-points, 840-point k-mesh for the density of states): 51 s on 16 vCPUs (AMD EPYC).", "Together these used 55 vCPU-minutes."]}}